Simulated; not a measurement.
{"formula": "MgCd4Te5", "space_group": "I-4m2", "property": "point defect", "of": {"defect": "Cd on Mg's site"}, "method": {"name": "r²SCAN+rVV10 supercell at one k-point, searched from several starting structures in PBEsol, corrected for its size, and set against HSE06's band edges", "program": "VASP 6.6.1, with our DFT code for the band edges and the permittivity, and pydefect 0.10.1 for the correction", "known_error": "This sort of defect wasn't checked systematically, but donors' levels deeper than 0.1 eV were 0.4 eV from measured ones on average, and anion vacancies' 0.6 eV; formation energies were 0.5 eV off for Schottky and Frenkel pairs, nearly all in halides, and a like calculation of neutral oxygen vacancies was 0.8 eV off."}, "notes": ["Charges from +2 to −2 were calculated, in a supercell of 50 atoms whose images lie 10.3 Å apart. There, at one mean-value k-point, away from Γ, VASP relaxed 16 defect structures with PBEsol, and then, with r²SCAN+rVV10, the best at each charge that the defect held. A relaxation stops, often at its first step in the second functional, once it is predicted to gain under 4 meV more in the first or 8 meV in the second, and that gain is counted. One that runs out of steps may have up to 50 meV left. The size correction (after Kumagai and Oba) uses a static permittivity of 9.6 to 9.7 by axis.", "An electron that might trap itself beside it wasn't sought. Only the nearest neighbours are listed, so longer bonds may be left out.", "The remaining notes are on the crystal's structure and ground state.", "The gap in r²SCAN+rVV10 is typically 20 to 30% too narrow, by our tests.", "With spin–orbit coupling a gap in r²SCAN+rVV10 is usually too narrow, so it needn't be nearer the real one than the gap without."], "caution": "Some of these results are doubtful; see the notes after them.", "structure": {"cell": {"a": 4.602, "c": 32.477}, "sites": [["Mg", "2a", 0, 0, 0], ["Cd", "4e", 0, 0, 0.1997], ["Cd", "4e", 0, 0, 0.4009], ["Te", "2c", 0, 0.5, 0.25], ["Te", "4f", 0, 0.5, 0.0484], ["Te", "4f", 0, 0.5, 0.6494]], "relaxed_in": "r²SCAN+rVV10", "starting_structure": "a calculated one, made by putting other elements into a structure from the Materials Project or the Crystallography Open Database and relaxing it with the learned potential PET-OMat"}, "values": {"host_band_gap_eV": 1.86, "stable_charges": [0], "transition_levels": [], "formation_energy_with_fermi_level_at_valence_band_top_eV": {"0": 0.0}, "formation_energy_with_fermi_level_in_mid_gap_eV": 0.0, "growth_for_these_energies": {"favours_the_defect": "most", "chemical_potentials_from_elements_at_0_K_eV": {"Cd": 0.0, "Mg": -1.02}, "in_equilibrium_with": ["solid CdTe from the Materials Project", "solid MgTe from the Materials Project"]}}, "ground_state": {"method": "r²SCAN+rVV10", "program": "our DFT code", "energy_above_hull_meV_per_atom": 1, "magnetic_order": "none"}, "notes_on_the_results": {"notes": ["Aligned by the mean electrostatic potential, HSE06's valence-band top lies 0.23 eV below r²SCAN+rVV10's, and its conduction-band bottom 0.16 eV above r²SCAN+rVV10's, whose gap is 1.47 eV with the supercell's settings. These values leave out spin–orbit coupling, which narrows the ground state's gap by 0.25 eV. Unless it is said below, a deep level stays put while those edges move, so its depth changes by that edge's shift.", "The defect is neutral at every Fermi level, with no level in the gap.", "At a charge of 0, it has 4 Te at 2.81 Å, where Mg had 4 Te at 2.79 Å.", "These energies put the crystal 1 meV per atom above its competing phases of other formulas, which is within the functional's error, so it is taken as level with them, which narrows the chemical potentials' range or fixes them.", "With the Fermi level at the valence-band top, the formation energy is 1.04 eV at a charge of +2. By these runs that charge is never stable, and in a larger cell the defect may not keep it."]}, "run_times": {"this_property": ["Our DFT code, r²SCAN single point, 2 runs (10 atoms): 7 s (25 k-points) and 15 s (128 k-points) on 4 vCPUs (Intel Xeon Platinum 8488C).", "Our DFT code, r²SCAN single point with band energies, 3 runs (10 atoms): from 10 s (25 k-points, bands at 3 k-points) to 24 s (25 k-points, bands at 49 k-points) on 4 vCPUs, summing to 45 s.", "Our DFT code, HSE06 single point (10 atoms, 25 k-points): 37 s on 16 vCPUs (AMD EPYC).", "Our DFT code, r²SCAN DFPT Γ-point phonons, permittivity and Born charges with their ground state (10 atoms, 49 k-points, 200-point k-mesh for the density and further k-points of its own for the field's response): 3.2 min on 4 vCPUs (AMD EPYC 9R45).", "pydefect, finite-size charge corrections, 13 runs: 2 to 3 s each on 4 vCPUs (Intel Xeon), summing to 27 s.", "Its runs, timed or not, include those on the perfect crystal, and any on an element, but not those behind its hull of competing phases."]}}